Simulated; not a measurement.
{"formula": "SrGa2Bi", "space_group": "P2_1/m", "property": "Bader charges", "method": {"name": "r²SCAN+rVV10, with Bader's analysis of the density", "program": "our DFT code", "known_error": "In our tests on over 100 crystals, our DFT code's and VASP's mean charges of an element differed by 0.01 e in the median, and by about 0.3 e at most, in perchlorates, where our DFT code's match a calculation with all the electrons."}, "notes": ["Sites are numbered by element in the order of the structure's list, and are given only where an element's atoms differ by 0.05 e or more.", "A Bader charge is not an oxidation state: in a salt it's usually smaller, and in an alloy it also counts how the atoms share the space.", "Our own script averages the atoms' charges, and gives any maximum of the density on a bond between two like atoms of a non-metal or metalloid to those atoms.", "Electrons between the atoms, as in an electride, count as an atom's unless the density has a maximum there.", "The values leave out spin–orbit coupling."], "values": {"mean_charges_e": {"Sr": 1.37, "Ga": -0.31, "Bi": -0.76}, "charges_of_unlike_sites_e": {"Ga1": -0.36, "Ga2": -0.25}, "mean_basin_volumes_Å3": {"Sr": 20.4, "Ga": 22.1, "Bi": 41.3}}, "structure": {"cell": {"a": 4.65, "b": 4.314, "c": 10.627, "beta": 96.55}, "sites": [["Sr", "2e", 0.1922, 0.25, 0.2362], ["Ga", "2e", 0.2493, 0.25, 0.632], ["Ga", "2e", 0.7176, 0.25, 0.504], ["Bi", "2e", 0.3478, 0.25, 0.8971]], "relaxed_in": "r²SCAN+rVV10", "starting_structure": "a calculated one from the Alexandria database"}, "ground_state": {"method": "r²SCAN+rVV10", "program": "our DFT code", "energy_above_hull_meV_per_atom": 88, "magnetic_order": "none"}, "run_times": {"this_property": ["Our DFT code, r²SCAN+rVV10 single point with Bader charges (8 atoms, 440 k-points): 15 s on 16 vCPUs (AMD EPYC)."]}}